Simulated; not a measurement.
{"formula": "Sr2NF", "space_group": "R-3m", "property": "refractive index and optical absorption", "method": {"name": "r²SCAN by independent particles, moved to HSE06's gap, without excitons, local fields, phonons or spin–orbit coupling", "program": "dft", "known_error": "In our tests on 54 crystals with direct gaps over 1.2 eV, it missed the refractive index measured below the gap by 3% on average, while Abbe numbers were about a quarter too high, and absorption near the edge was often only half the measured."}, "notes": ["The onsets share the error of HSE06's gap. In our tests on 150 semiconductors to which it gave 1 to 4 eV, HSE06 missed the measured gap by 0.3 eV on average, and was up to about 1 eV too narrow in ionic ones.", "The remaining notes are on the crystal's structure and ground state.", "The gap in r²SCAN is typically 20 to 30% too narrow, by our tests."], "structure": {"cell": {"a": 3.772, "c": 18.341}, "sites": [["Sr", "6c", 0, 0, 0.2588], ["N", "3a", 0, 0, 0], ["F", "3b", 0, 0, 0.5]], "relaxed_in": "r²SCAN", "starting_structure": "a calculated one from the Alexandria database"}, "values": {"refractive_index_at_long_wavelengths": 2.06, "electronic_permittivity": 4.24, "refractive_index_at_589_nm": 2.2, "refractive_index_at_589_nm_by_polarisation": {"across c": 2.2, "along c": 2.19}, "birefringence_at_long_wavelengths": 0.012, "birefringence_at_589_nm": 0.009, "abbe_number": null, "onset_of_direct_absorption_at_1_per_μm_eV": 2.72, "onset_above_band_gap_eV": 0.13, "onset_of_direct_absorption_at_10_per_μm_eV": 3.06, "direct_absorption_at_589_nm_per_μm": 0, "efficiency_of_an_ideal_solar_cell_0.5_μm_thick_by_direct_absorption_percent": 7.9}, "ground_state": {"method": "r²SCAN", "program": "dft", "energy_above_hull_meV_per_atom": 0, "magnetic_order": "none"}, "notes_on_the_results": {"notes": ["Every transition is moved up by 0.64 eV, which makes the least direct gap 2.70 eV, as in HSE06. The band gap in HSE06 is 2.59 eV, and without phonons nothing is absorbed between the two.", "The transition across r²SCAN's least direct gap, at Γ, is allowed: its Kane energy 2|p|²/m is 2.27 eV, as a mean over polarisations (3.4 across c and 0.00 along c). That is summed over the 2 transitions within about 0.03 eV of the lowest.", "Some polarisation reaches 1 per μm at 2.71 eV, and at 2.94 eV all of them do, a spread of 0.23 eV. By axis, it is first reached at 2.71 eV across c and 2.94 eV along c.", "Up to 10 eV, the mean ε₂, smoothed, has 5 peaks, of which the lowest in energy and the most prominent are 3.3 at 3.9 eV, 4.2 at 5.5 eV, 3.7 at 6.4 eV and 4.8 at 9.1 eV.", "The mean index rises by 0.1622 from 656 to 486 nm, for an Abbe number of 7.4, which doesn't count, since the crystal absorbs at or near those wavelengths.", "Sunlight (AM1.5G) offers 5.1 mA/cm² above the band gap of 2.59 eV, of which a film 500 nm thick on a mirror, with no reflection at its front, absorbs 3.8 by direct transitions. With only the radiative loss of a perfect absorber with that gap, a film's efficiency would be 7.9%."]}, "run_times": {"this_property": ["HSE06 single point with band energies (4 atoms, 108 k-points, bands at 3 k-points): 7 s on 16 vCPUs (AMD EPYC).", "r²SCAN single point with independent-particle optics, 2 runs (4 atoms, 256 k-points): 5 s (1 k-point for the optics, 18 empty bands) and 38 s (26 empty bands) on 4 vCPUs (AMD EPYC).", "Together these used 4.7 vCPU-minutes."]}}